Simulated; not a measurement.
{"formula": "Sr6Y2Ga4O15", "space_group": "C2", "property": "Seebeck coefficient against doping and temperature", "of": {"carriers": "holes"}, "method": {"name": "Boltzmann equation at a constant relaxation time, on r²SCAN's bands with spin–orbit coupling", "program": "The DFT code and BoltzTraP2 26.3.1", "known_error": "In our only tests with gaps over 1 eV in r²SCAN, on three oxides and TiCoSb, whose gaps reach 2.2 eV, it fell short of all 14 measured coefficients, typically by a third. Our checks add no k-points between the lines that a note describes, so a value can occasionally be off by several times what they show, above all where many bands cross near an edge, as in a supercell."}, "notes": ["Each mass is that of one parabolic band with as many holes and the same conductivity or Seebeck coefficient.", "The values without an axis are for grains of all orientations side by side. In so low a symmetry the axes are the conductivity's principal ones, which are found anew at each doping and temperature.", "While one sign of carrier conducts, the coefficient depends on how the relaxation time changes with energy, and not on its length. The second set of values has scattering in proportion to the density of states, which in doped crystals missed measurements by more, nearly always falling short, and sometimes had the wrong sign.", "Doping only moves the Fermi level in the static crystal's bands, which is crude at 10²¹ per cm³. Phonon drag and polarons are left out, and whether the crystal can be so doped or so heated isn't calculated.", "The remaining notes are on the crystal's structure and ground state.", "The gap in r²SCAN is typically 20 to 30% too narrow, by our tests."], "caution": "Some of these results are doubtful; see the notes after them.", "values": {"net_doping_per_cm3": [1e+18, 1e+19, 1e+20, 1e+21], "seebeck_coefficient_microvolt_per_K": {"300 K": [747, 549, 353, 169], "600 K": [832, 634, 436, 241], "900 K": [875, 676, 478, 281]}, "seebeck_coefficient_with_scattering_by_density_of_states_microvolt_per_K": {"300 K": [660, 462, 267, 98], "600 K": [774, 576, 378, 190], "900 K": [831, 632, 434, 240]}, "seebeck_coefficient_by_axis_microvolt_per_K": {"best conducting": {"300 K": [729, 531, 334, 142], "600 K": [798, 600, 402, 205], "900 K": [837, 638, 440, 242]}, "second": {"300 K": [764, 566, 370, 196], "600 K": [null, null, null, null], "900 K": [918, 720, 522, 323]}, "third": {"300 K": [810, 612, 416, 234], "600 K": [886, 687, 489, null], "900 K": [null, null, null, null]}}, "conductivity_over_relaxation_time_1e18_per_ohm_m_s": {"300 K": [0.0022, 0.022, 0.21, 1.8], "600 K": [0.0014, 0.014, 0.14, 1.3], "900 K": [0.0011, 0.011, 0.11, 1.0]}, "conductivity_over_relaxation_time_by_axis_1e18_per_ohm_m_s": {"best conducting": {"300 K": [0.0044, 0.044, 0.42, 3.3], "600 K": [0.0022, 0.022, 0.22, 1.9], "900 K": [0.0015, 0.015, 0.14, 1.3]}, "second": {"300 K": [0.0013, 0.013, 0.13, 1.1], "600 K": [null, null, null, 0.96], "900 K": [0.00094, 0.0094, 0.094, 0.94]}, "third": {"300 K": [0.00093, 0.0093, 0.092, 0.89], "600 K": [0.00096, 0.0096, 0.096, 0.94], "900 K": [null, null, null, null]}}, "fermi_level_below_the_valence_band_top_eV": {"300 K": [-0.17, -0.11, -0.05, 0.02], "600 K": [-0.4, -0.28, -0.16, -0.03], "900 K": [-0.64, -0.47, -0.29, -0.1]}, "conductivity_mass_in_electron_masses": {"300 K": [13, 13, 13, 16], "600 K": [20, 20, 21, 22], "900 K": [26, 26, 26, 27]}, "seebeck_mass_in_electron_masses": {"300 K": [7.1, 7.1, 7.2, 7.3], "600 K": [6.9, 6.9, 6.9, 6.8], "900 K": [6.4, 6.4, 6.4, 6.3]}, "highest_power_factor_over_relaxation_time_1e10_W_per_m_K2_s": {"300 K": 5.0, "600 K": 7.4, "900 K": 8.1}, "doping_at_that_power_factor_per_cm3": {"300 K": 9e+20, "600 K": 1e+21, "900 K": 1e+21}, "seebeck_coefficient_at_that_power_factor_microvolt_per_K": {"300 K": 177, "600 K": 241, "900 K": 281}, "gap_of_these_bands_eV": 4.24}, "structure": {"cell": {"a": 17.705, "b": 5.808, "c": 7.825, "beta": 90.61}, "sites": [["Sr", "2a", 0, 0, 0], ["Sr", "2b", 0, 0.9406, 0.5], ["Sr", "4c", 0.1581, 0.5839, 0.97], ["Sr", "4c", 0.1764, 0.562, 0.503], ["Y", "4c", 0.1569, 0.0553, 0.2458], ["Ga", "4c", 0.0124, 0.51, 0.2348], ["Ga", "4c", 0.1898, 0.0695, 0.7585], ["O", "2a", 0, 0.5402, 0], ["O", "4c", 0.0404, 0.2116, 0.2696], ["O", "4c", 0.0738, 0.6372, 0.6862], ["O", "4c", 0.0919, 0.718, 0.2659], ["O", "4c", 0.1356, 0.0378, 0.9558], ["O", "4c", 0.1631, 0.0563, 0.5302], ["O", "4c", 0.2331, 0.3515, 0.2222], ["O", "4c", 0.2378, 0.3517, 0.7705]], "relaxed_in": "r²SCAN", "starting_structure": "a guess, made by putting other elements into another crystal's structure, and relaxing or resizing it with learned potentials"}, "ground_state": {"method": "r²SCAN", "program": "dft", "energy_above_hull_meV_per_atom": 0, "magnetic_order": "none"}, "notes_on_the_results": {"notes": ["The holes are so heavy that they may hop rather than move in bands, which the calculation assumes.", "The bands have a gap of 4.24 eV, against a gap of 4.24 eV without spin–orbit coupling.", "Within 0.3 eV of their top, the valence bands have maxima at Γ (one valley), at Γ (one valley, 0.06 eV lower), at Γ (one valley, 0.09 eV lower), at a point near k = (0.17, 0, −0.27) (2 valleys, in one spin–orbit branch, 0.16 eV lower) and further off at other points. Here k is in the reciprocal axes of the conventional cell. Valleys with a barrier of under 15 meV between them count as one. Where the coupling parts the spins, a valley that is named for a point may lie beside it. Where two bands cross, the interpolation can make the crossing look like a valley.", "The sums count the calculated bands' states within 1.2 eV of the band edges, with BoltzTraP2's limit on the Fermi function's argument (fd._FD_XMAX) set to 60. For the second set, our script finds the mean squared velocity at each energy in bins of 0.005 meV, on up to eight randomly shifted k-meshes.", "BoltzTraP2 interpolated the bands from 380 k-points that symmetry leaves distinct, and misses further points near the edges by about 1 meV. The crystal's lattice planes lie up to 8.9 Å apart, so each k-point near a band edge was put on a line of 16 across the zone, at right angles to those planes. As a check, the sums were repeated with lines of half as many, and with a Fourier series that is smoother from one line to the next, each time with other random shifts. That changes the given tables of Seebeck coefficients and conductivities by 5% or less, with a coefficient's size taken as at least 86 μV/K and at most 500. Any that it changes by over 5%, or doesn't give, is null, as is an axis's coefficient wherever its conductivity is. So is any mass or power factor that rests on one, or itself changes by over 10%, or whose best doping isn't settled.", "The highest power factor is sought among the dopings of 10¹⁷ to 10²¹ per cm³ that give the coefficient the carriers' own sign, and leave the Fermi level within 0.5 eV of the gap. At 600 and 900 K it is still rising at one of those limits."]}, "run_times": {"this_property": ["r²SCAN+SOC single point with band energies, 3 runs (27 atoms, 24 k-points): from 50 s (bands at 36 k-points) to 1.9 min (bands at 59 k-points) on 16 vCPUs, summing to 4.0 min.", "r²SCAN+SOC single point with band energies, 2 runs (27 atoms, 24 k-points, bands at 140 k-points): 3.4 to 3.9 min each on 16 vCPUs (Intel Xeon).", "BoltzTraP2, band interpolation and Boltzmann transport, 3 runs (27 atoms, 50 bands): from 56 s (380 irreducible k-points) to 76 s (250 irreducible k-points) on 4 vCPUs (Intel Xeon), summing to 3.4 min.", "BoltzTraP2, band interpolation and search for valleys (27 atoms, 50 bands, 106 irreducible k-points): 4 s on 4 vCPUs (AMD EPYC).", "Together these used 3.2 vCPU-hours."]}}